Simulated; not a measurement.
{"formula": "HgGeSe", "space_group": "P2_1/m", "property": "surface energy and work function", "of": {"face": "(1 0 1)", "termination": "Hg, with Ge at 1.52 Å and Se at 2.46 Å beneath it as cut"}, "method": {"name": "r²SCAN+rVV10 on a slab", "program": "dft", "known_error": "In our r²SCAN tests, work functions were 0.2 eV too low on average and up to 0.7 (37 faces of 16 crystals), and five elements' mean surface energies within 21% of measurement; compounds' are untested."}, "notes": ["The surface stress is rough: in our test on one face of a metal, it went from 0.8 to 1.9 N/m with the mesh and the thickness.", "The cut isn't flat, but goes round some atoms.", "The cut breaks 15.7 Hg–Hg (2.90 to 2.92 Å) bonds per nm², besides 10.5 Ge–Se (3.17 Å) and 5.2 Hg–Se (3.33 Å) contacts, for the two new faces together.", "The slab is bare and stoichiometric. A learned potential (PET-OMat) chose its cut and starting positions, from which r²SCAN+rVV10 relaxed it. A reconstruction may have been missed, and no other thickness was tried.", "The values leave out spin–orbit coupling."], "caution": "Some of these results are doubtful; see the notes after them.", "structure": {"cell": {"a": 4.224, "b": 3.904, "c": 8.849, "beta": 89.88}, "sites": [["Hg", "2e", 0.2521, 0.25, 0.474], ["Ge", "2e", 0.1779, 0.25, 0.1488], ["Se", "2e", 0.232, 0.25, 0.8503]], "relaxed_in": "r²SCAN+rVV10", "starting_structure": "a calculated one from the Alexandria database", "slab": {"atoms": 30, "thickness_A": 19.1, "surface_cell": {"a": 3.9, "b": 9.8, "gamma": 90.0}}}, "values": {"surface_energy_J_per_m2": 0.41, "work_function_eV": 4.31, "tensile_surface_stress_averaged_over_directions_N_per_m": 0.5, "outer_atoms_move_out_from_slab_middle_A": {"Hg": -0.89}}, "ground_state": {"method": "r²SCAN+rVV10", "program": "dft", "energy_above_hull_meV_per_atom": 70, "magnetic_order": "none"}, "notes_on_the_results": {"notes": ["Relaxing forms new Hg–Hg bonds of 2.96 Å in place of severed ones.", "It moves Hg atoms by up to 1.0 Å, so the values are of a face that has rearranged, and may no longer end as it was cut.", "The remaining notes are on the crystal's structure and ground state.", "The crystal's relaxation moved far from the starting structure."]}, "run_times": {"this_property": ["The learned potential PET-OMat, first guess at the structure, which DFT may not use (6 atoms): 8 s on 4 vCPUs (Intel Xeon).", "The learned potential PET-OMat, screening and relaxations of candidate slabs, 3 runs (at most 112 atoms): from 42 s (1 face) to 2.7 min (14 faces) on 16 vCPUs, summing to 4.4 min.", "r²SCAN+rVV10 relaxation in a fixed cell (12 atoms, 90 k-points, cell with vacuum, 5 steps): 1.9 min on 4 vCPUs (Intel Xeon 6975P-C).", "r²SCAN+rVV10 relaxation in a fixed cell (24 atoms, 50 k-points, cell with vacuum, 17 steps): 8.2 min on 16 vCPUs (AMD EPYC).", "r²SCAN+rVV10 single point, 3 runs: from 37 s (6 atoms, 1,456 k-points) to 2.0 min (12 atoms, 182 k-points, cell with vacuum) on 4 vCPUs, summing to 3.5 min.", "r²SCAN+rVV10 single point (24 atoms, 98 k-points, cell with vacuum): 69 s on 16 vCPUs (AMD EPYC).", "r²SCAN+rVV10 single point (12 atoms, 784 k-points): 4 s on one H100 GPU.", "r²SCAN+rVV10 relaxation in a fixed cell, 3 runs (cell with vacuum): from 37 s (12 atoms, 90 k-points, 8 steps) to 85 s (24 atoms, 50 k-points, 15 steps) on 16 vCPUs, summing to 3.2 min.", "r²SCAN+rVV10 single point, 4 runs: from 15 s (6 atoms, 1,428 k-points) to 78 s (30 atoms, 84 k-points, cell with vacuum) on 16 vCPUs (Intel Xeon), summing to 2.8 min.", "Together these used 5.6 vCPU-hours and 4 s of an H100.", "These runs were for 5 cuts of its faces together."]}}